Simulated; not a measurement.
{"formula": "Ag2P3", "space_group": "C2/m", "property": "self-trapping of a carrier as a small polaron", "of": {"carrier": "hole"}, "method": {"name": "r²SCAN supercell at one k-point, searched from several distortions in PBEsol, with the carrier's self-interaction avoided by taking its energy from an orbital of the distorted, neutral cell and its forces from a run with a twentieth of it", "program": "VASP 6.6.1, with our DFT code for the permittivities", "known_error": "In 34 cases in oxides and halides, of which only three were free holes, it agreed with measurement on whether a carrier traps itself."}, "values": {"trapping_energy_eV": 0.0}, "structure": {"cell": {"a": 5.984, "b": 14.839, "c": 4.681, "beta": 109.64}, "sites": [["Ag", "4e", 0.25, 0.25, 0], ["Ag", "4h", 0, 0.1007, 0.5], ["P", "4i", 0.32, 0, 0.0256], ["P", "8j", 0.1698, 0.3814, 0.6846]], "relaxed_in": "r²SCAN", "starting_structure": "a calculated one, made by putting other elements into a structure from the Materials Project or the Crystallography Open Database and relaxing it with the learned potential PET-OMat"}, "ground_state": {"method": "r²SCAN", "program": "our DFT code", "energy_above_hull_meV_per_atom": 14, "magnetic_order": "none"}, "notes_on_the_results": {"notes": ["The supercell has 50 atoms, and its images lie 9.8 Å apart. In that cell, at one mean-value k-point, away from Γ, VASP relaxed seven starting distortions with PBEsol, in which none bound the hole, and then the likeliest of them with r²SCAN. In r²SCAN, at that k-point, the undistorted cell's highest filled orbital is 54% on Ag and 46% on P, counting only what lies within spheres about the atoms.", "No self-trapped hole was found. From the likeliest starting structure it spread too far to count as localised in both functionals, even when the forces that it exerts on the atoms were artificially increased. So the trapping energy is given as 0. A large polaron, wider than the cell, isn't ruled out.", "A starting distortion around a single atom was calculated for Ag and P. A lower state may have been missed, since the starting structures covered one of the two sites of P.", "The remaining notes are on the crystal's structure and ground state.", "At its size, the gap in r²SCAN is typically 20 to 40% too narrow, by our tests, and can be under half the real one."]}, "run_times": {"this_property": ["Our DFT code, r²SCAN single point (10 atoms, 48 k-points): 8 s on 4 vCPUs (Intel Xeon Platinum 8488C).", "Our DFT code, r²SCAN DFPT Γ-point phonons, permittivity and Born charges with their ground state (10 atoms, 135 k-points, further k-points of its own for the field's response): 67 s on 16 vCPUs (AMD EPYC)."]}}